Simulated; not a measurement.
{"material": "amorphous Al₀.₉Ti₀.₁O₀.₉₄N₀.₄ on GaSb", "family": "amorphous insulators on silicon, germanium and other cubic channels", "design": {"channel": "GaSb", "host": "Al", "guest": "Ti", "share": 0.1, "nitrogen": 0.3}, "what": "one cell of amorphous Al₀.₉Ti₀.₁O₀.₉₄N₀.₄", "formula": "Al47Ti5N21O49", "method": "Quenched from the melt with the learned potential PET-MAD, which also gave the vibrations, and relaxed with its cell in r²SCAN (our DFT code). The gap with vibrations is from one snapshot, so its difference from the gap at rest is noisy. A gap is at Γ. It passes over one filled level for every 20 anions, and up to as many empty ones that are spread over fewer than ten atoms. Our DFT code is version 0.2.0, and VASP is version 6.6.1, in our patched build r10. PET-MAD gives forces in two ways, as the gradient of its energy and by a quicker direct prediction, which needn't agree with it. This cell was quenched with the gradient, and the glasses in the method's own check against measurements with the direct forces. The optical permittivity is from r²SCAN in VASP.", "check_against_measurements": {"summary": "This method failed its check, against internal photoemission from one group on 12 channels and photoemission from seven groups on silicon. Between channels, a change in the insulator's conduction edge over the channel's valence edge was 0.68 eV off (root mean square), where 0.5 was allowed and predicting no change gives 0.70. A change of insulator was 0.69 eV off for electrons, against 0.64, and 0.87 for holes, against 0.92. Without silica, both were about twice as far off as predicting no change. Against internal photoemission, the conduction edges of insulators other than silica lay 0.5 eV too low on silicon, on average, and 0.5 eV too high on germanium. Barriers for holes were 0.7 eV too high on average, and Al₂O₃'s and HfO₂'s on silicon 0.9 to 2.3 eV too high. Nine of the alloy channels weren't compared, SiGe among them. The channel's gap, which the barrier for electrons subtracts, is unchecked, as are the density, the permittivity and the bonds.", "properties": {}}, "caveats": ["By our own rule, a cell is partly crystallised if its cations' strongest Bragg peak is over half a perfect crystal's. Glassy ones have 0.15 to 0.4 of it, and some lie between.", "The hybrid's gaps of these glasses can miss those of real films by about 2 eV either way. Silica's is 9.9 eV against a measured 8.9 (Afanas'ev and Stesmans, 2000)."], "quench_ps": 13.8, "partly_crystallised": false, "density_g_cm3": 3.18, "optical_permittivity_zz": 3.506, "gap_ev": {"r2scan": 3.624, "hse06": 4.785, "dielectric_dependent_pbe0": 5.887, "dielectric_dependent_pbe0_with_vibrations": 5.698}, "cations": {"Al": {"anions_around": 4.34, "median_bond_angstrom": 1.835}, "Ti": {"anions_around": 5.2, "median_bond_angstrom": 1.977}}, "largest_force_left_ev_angstrom": 0.055, "structure_from_learned_potential": {"lattice_angstrom": [[11.083, 0.0, 0.0], [0.0, 11.083, 0.0], [0.0, 0.0, 11.083]], "sites_fractional": [["Al", 0.3882, 0.5546, 0.6125], ["Al", 0.8289, 0.6599, 0.5685], ["O", 0.8796, 0.8137, 0.257], ["Al", 0.5971, 0.0462, 0.7885], ["N", 0.0229, 0.1722, 0.8608], ["N", 0.3376, 0.149, 0.526], ["N", 0.0717, 0.1114, 0.1298], ["Al", 0.3719, 0.7278, 0.0812], ["Al", 0.8036, 0.9197, 0.6859], ["N", 0.0426, 0.9642, 0.375], ["Al", 0.3432, 0.0297, 0.4096], ["N", 0.2577, 0.228, 0.748], ["Al", 0.0576, 0.1079, 0.2986], ["N", 0.2586, 0.4846, 0.3103], ["N", 0.495, 0.9748, 0.3894], ["N", 0.9096, 0.8808, 0.8213], ["Al", 0.492, 0.8314, 0.2999], ["Al", 0.4818, 0.2523, 0.4996], ["N", 0.6481, 0.989, 0.6366], ["Al", 0.2122, 0.6207, 0.8548], ["O", 0.9204, 0.5485, 0.6421], ["O", 0.8434, 0.1913, 0.5352], ["O", 0.5699, 0.3844, 0.1263], ["O", 0.6445, 0.1901, 0.8629], ["Al", 0.546, 0.8935, 0.5335], ["Al", 0.274, 0.8038, 0.5849], ["O", 0.4524, 0.357, 0.8806], ["O", 0.1678, 0.4226, 0.8945], ["Al", 0.8072, 0.7007, 0.1576], ["O", 0.303, 0.5199, 0.7449], ["O", 0.2647, 0.0346, 0.2669], ["Al", 0.1709, 0.8841, 0.2972], ["Al", 0.1275, 0.3856, 0.3696], ["Ti", 0.662, 0.1149, 0.0171], ["O", 0.5136, 0.2266, 0.668], ["Al", 0.4127, 0.4347, 0.3581], ["O", 0.8319, 0.0836, 0.7452], ["N", 0.4266, 0.0201, 0.8019], ["Al", 0.8238, 0.4853, 0.3694], ["Al", 0.6159, 0.4818, 0.5876], ["O", 0.2981, 0.6553, 0.515], ["O", 0.3656, 0.7452, 0.2487], ["O", 0.1509, 0.2362, 0.3231], ["Al", 0.9102, 0.0475, 0.8797], ["O", 0.7405, 0.355, 0.3287], ["Al", 0.6008, 0.554, 0.1449], ["O", 0.4893, 0.1583, 0.0454], ["Al", 0.6176, 0.6322, 0.3794], ["O", 0.888, 0.5811, 0.2649], ["O", 0.0663, 0.6919, 0.8439], ["N", 0.1273, 0.7134, 0.2896], ["N", 0.2418, 0.6316, 0.0334], ["Ti", 0.2181, 0.4691, 0.122], ["Al", 0.1091, 0.709, 0.1146], ["O", 0.1293, 0.8667, 0.6359], ["Al", 0.6232, 0.0172, 0.2881], ["O", 0.8576, 0.3153, 0.1084], ["O", 0.6196, 0.1877, 0.4463], ["O", 0.4207, 0.8546, 0.6264], ["Al", 0.1801, 0.1236, 0.8564], ["Al", 0.9384, 0.1786, 0.6725], ["Al", 0.3853, 0.1347, 0.6909], ["O", 0.7544, 0.784, 0.026], ["Al", 0.5852, 0.3137, 0.7835], ["N", 0.304, 0.3283, 0.1012], ["Al", 0.8599, 0.2656, 0.3957], ["Al", 0.2643, 0.6477, 0.3503], ["O", 0.9589, 0.6774, 0.0671], ["O", 0.907, 0.1624, 0.2885], ["Ti", 0.2389, 0.1751, 0.1514], ["O", 0.0755, 0.1227, 0.5936], ["N", 0.7741, 0.6419, 0.8215], ["O", 0.5349, 0.6103, 0.6572], ["O", 0.4621, 0.2872, 0.3279], ["N", 0.2682, 0.0945, 0.003], ["O", 0.159, 0.3766, 0.5353], ["N", 0.4608, 0.4289, 0.5231], ["O", 0.5802, 0.8964, 0.1819], ["O", 0.7438, 0.9856, 0.3908], ["O", 0.9838, 0.3308, 0.6956], ["Ti", 0.8974, 0.4661, 0.0679], ["Al", 0.9159, 0.1734, 0.1242], ["N", 0.7238, 0.5599, 0.4804], ["Al", 0.6388, 0.6943, 0.7475], ["Al", 0.8811, 0.9005, 0.395], ["Al", 0.0054, 0.4298, 0.5763], ["O", 0.2824, 0.7543, 0.7759], ["O", 0.7338, 0.7723, 0.6347], ["Al", 0.3006, 0.3747, 0.8181], ["Al", 0.456, 0.3134, 0.0385], ["O", 0.5498, 0.7806, 0.8417], ["O", 0.6596, 0.1444, 0.1994], ["O", 0.5477, 0.759, 0.4358], ["O", 0.7511, 0.5478, 0.0838], ["O", 0.5183, 0.5358, 0.2963], ["O", 0.4039, 0.8657, 0.0024], ["O", 0.5183, 0.6672, 0.0606], ["O", 0.9212, 0.7402, 0.4692], ["O", 0.8375, 0.0805, 0.0205], ["Al", 0.1998, 0.2281, 0.5866], ["Al", 0.0548, 0.9719, 0.5397], ["O", 0.8975, 0.949, 0.5591], ["N", 0.6161, 0.9789, 0.9482], ["Al", 0.0757, 0.84, 0.7874], ["N", 0.9602, 0.4013, 0.4199], ["Al", 0.4129, 0.8491, 0.7937], ["O", 0.6706, 0.6791, 0.2415], ["Al", 0.6111, 0.2855, 0.2613], ["Al", 0.1438, 0.9896, 0.0365], ["Al", 0.5944, 0.8211, 0.0118], ["Al", 0.8228, 0.4903, 0.7769], ["N", 0.6912, 0.412, 0.7138], ["N", 0.9148, 0.4449, 0.9056], ["O", 0.2625, 0.8876, 0.442], ["O", 0.1523, 0.8635, 0.1251], ["O", 0.136, 0.9588, 0.8775], ["Al", 0.9714, 0.6994, 0.3265], ["Al", 0.7178, 0.0894, 0.5202], ["O", 0.0636, 0.4481, 0.1444], ["Al", 0.0292, 0.3403, 0.8569], ["Al", 0.4218, 0.0283, 0.9723], ["Ti", 0.8758, 0.7301, 0.9117]]}, "structure_after_r2scan": {"lattice_angstrom": [[11.051, -0.165, -0.042], [-0.165, 11.378, -0.145], [-0.042, -0.145, 10.743]], "sites_fractional": [["Al", 0.379, 0.5562, 0.6127], ["Al", 0.8333, 0.649, 0.5987], ["O", 0.8727, 0.8029, 0.2788], ["Al", 0.6005, 0.0521, 0.7915], ["N", 0.0232, 0.1924, 0.9176], ["N", 0.3357, 0.1462, 0.5281], ["N", 0.0913, 0.1075, 0.1349], ["Al", 0.3711, 0.7243, 0.077], ["Al", 0.8045, 0.926, 0.6741], ["N", 0.0461, 0.9711, 0.3627], ["Al", 0.3539, 0.0222, 0.4175], ["N", 0.254, 0.2292, 0.7555], ["Al", 0.0561, 0.1161, 0.2984], ["N", 0.2489, 0.487, 0.305], ["N", 0.5057, 0.9684, 0.3974], ["N", 0.8972, 0.8722, 0.8145], ["Al", 0.4917, 0.8261, 0.3044], ["Al", 0.4683, 0.259, 0.5022], ["N", 0.6575, 0.0057, 0.6365], ["Al", 0.2114, 0.6376, 0.8522], ["O", 0.9229, 0.5227, 0.6502], ["O", 0.8379, 0.192, 0.5176], ["O", 0.5676, 0.3869, 0.1322], ["O", 0.6552, 0.1934, 0.8602], ["Al", 0.5669, 0.8817, 0.5435], ["Al", 0.2798, 0.8045, 0.593], ["O", 0.4505, 0.3629, 0.882], ["O", 0.1668, 0.4154, 0.9076], ["Al", 0.811, 0.6913, 0.1585], ["O", 0.2914, 0.5248, 0.7497], ["O", 0.2834, 0.0281, 0.2673], ["Al", 0.1751, 0.8854, 0.2952], ["Al", 0.1282, 0.3842, 0.3676], ["Ti", 0.6811, 0.1272, 0.0221], ["O", 0.507, 0.2295, 0.6705], ["Al", 0.4023, 0.4362, 0.3535], ["O", 0.867, 0.0771, 0.7407], ["N", 0.4323, 0.0218, 0.8018], ["Al", 0.827, 0.4875, 0.3798], ["Al", 0.6065, 0.4819, 0.5932], ["O", 0.2943, 0.6582, 0.5168], ["O", 0.3618, 0.7454, 0.2481], ["O", 0.1598, 0.2355, 0.3299], ["Al", 0.9332, 0.0407, 0.8828], ["O", 0.7423, 0.3598, 0.3213], ["Al", 0.5948, 0.5528, 0.1437], ["O", 0.4957, 0.1696, 0.041], ["Al", 0.6186, 0.6302, 0.3838], ["O", 0.8904, 0.5797, 0.2683], ["O", 0.0651, 0.7035, 0.8406], ["N", 0.1233, 0.7193, 0.2927], ["N", 0.234, 0.6302, 0.0306], ["Ti", 0.2005, 0.4541, 0.0986], ["Al", 0.1067, 0.7105, 0.1154], ["O", 0.1354, 0.8752, 0.6418], ["Al", 0.6194, 0.0117, 0.2787], ["O", 0.8309, 0.2918, 0.0774], ["O", 0.6085, 0.2065, 0.4412], ["O", 0.4325, 0.8507, 0.6304], ["Al", 0.1781, 0.1485, 0.8829], ["Al", 0.9369, 0.1742, 0.6441], ["Al", 0.3816, 0.1351, 0.6984], ["O", 0.7523, 0.7736, 0.0211], ["Al", 0.5833, 0.3123, 0.7894], ["N", 0.2979, 0.3249, 0.1006], ["Al", 0.8603, 0.2701, 0.3767], ["Al", 0.2578, 0.6467, 0.3469], ["O", 0.9555, 0.6874, 0.0646], ["O", 0.9157, 0.1758, 0.2658], ["Ti", 0.2541, 0.1702, 0.1656], ["O", 0.0759, 0.119, 0.584], ["N", 0.7824, 0.6464, 0.7783], ["O", 0.5273, 0.6086, 0.6614], ["O", 0.446, 0.2895, 0.3234], ["N", 0.278, 0.0862, 0.0048], ["O", 0.1624, 0.3712, 0.5397], ["N", 0.4485, 0.428, 0.5265], ["O", 0.58, 0.8855, 0.1805], ["O", 0.7468, 0.0048, 0.3791], ["O", 0.991, 0.3122, 0.6993], ["Ti", 0.8774, 0.4454, 0.0699], ["Al", 0.9466, 0.1833, 0.0852], ["N", 0.721, 0.5586, 0.4905], ["Al", 0.6348, 0.7043, 0.736], ["Al", 0.8816, 0.926, 0.378], ["Al", 0.0103, 0.4172, 0.5815], ["O", 0.2872, 0.7597, 0.7742], ["O", 0.7097, 0.7913, 0.6177], ["Al", 0.2982, 0.3808, 0.8195], ["Al", 0.4539, 0.3156, 0.041], ["O", 0.5606, 0.7896, 0.843], ["O", 0.6507, 0.144, 0.2028], ["O", 0.548, 0.7545, 0.4349], ["O", 0.7462, 0.5423, 0.0748], ["O", 0.5104, 0.5381, 0.2995], ["O", 0.4063, 0.8623, 0.9943], ["O", 0.5139, 0.6628, 0.0566], ["O", 0.9458, 0.7052, 0.5049], ["O", 0.8479, 0.0655, 0.0213], ["Al", 0.2003, 0.2252, 0.585], ["Al", 0.0654, 0.9664, 0.5326], ["O", 0.905, 0.9376, 0.5456], ["N", 0.618, 0.9902, 0.9596], ["Al", 0.0636, 0.8461, 0.7843], ["N", 0.9628, 0.3979, 0.4182], ["Al", 0.4197, 0.8539, 0.8034], ["O", 0.6734, 0.6694, 0.2409], ["Al", 0.6033, 0.2832, 0.2714], ["Al", 0.1531, 0.9871, 0.041], ["Al", 0.5973, 0.8263, 0.0122], ["Al", 0.8178, 0.4866, 0.7762], ["N", 0.6832, 0.4113, 0.7173], ["N", 0.9131, 0.451, 0.9067], ["O", 0.2601, 0.8913, 0.4496], ["O", 0.1576, 0.8606, 0.1204], ["O", 0.097, 0.9776, 0.8824], ["Al", 0.9705, 0.698, 0.3489], ["Al", 0.7001, 0.1034, 0.5095], ["O", 0.0485, 0.4171, 0.1384], ["Al", 0.0225, 0.3424, 0.865], ["Al", 0.4331, 0.0332, 0.9765], ["Ti", 0.8724, 0.7307, 0.903]]}, "run_times": ["r²SCAN and HSE06 on the channel's crystal in our DFT code (8 atoms): 64 s on 16 vCPUs (AMD EPYC).", "melt and quench of the insulator on the channel with PET-MAD, 10 runs (291 atoms): 600 to 1,730 s each on 16 vCPUs (AMD EPYC, Intel Xeon).", "r²SCAN relaxation of the stack in our DFT code, 10 runs (291 atoms): 300 to 833 s each on 16 vCPUs (AMD EPYC, Intel Xeon).", "melt, quench and vibrations of the glass with PET-MAD, on its energy's gradient, 6 runs (122 atoms): 3,629 to 4,636 s each on 4 vCPUs (AMD EPYC).", "r²SCAN relaxation of the glass in our DFT code, 6 runs (122 atoms): 87 to 305 s each on 16 vCPUs (AMD EPYC, Intel Xeon).", "levels of the glass in our DFT code, once with HSE06 and twice with dielectric-dependent PBE0, 6 runs (122 atoms): 196 to 370 s each on 16 vCPUs (AMD EPYC, Intel Xeon)."]}